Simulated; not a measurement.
{"formula": "Hf3Co6Al2", "space_group": "Im-3m", "property": "magnetic ground state among collinear orders", "method": {"name": "r²SCAN", "program": "dft", "known_error": "On metals of V to Ni other than oxides and halides in our tests, it told rightly whether a magnet has a net moment or is an antiferromagnet in 82 of 96, made strong magnets' net moments 14% too large on average, and gave moments to 13 of 22 that have no magnetic order. Its competing phases and elements may have used any of our builds. Put on one zero, their energies agreed within 0.13 meV per atom in nine of ten, but about one magnetic run in fifty ended in another state."}, "notes": ["The moments are spins alone, and a site's is that within a sphere whose radius is about 0.4 of its atom's shortest bond.", "The values with spin–orbit coupling rest on a further run, with no atom moved and the spins started along c. All the others leave it out.", "Moments that are too large can reverse the polarisation's sign, as they do in iron.", "r²SCAN puts the magnetic metals Cr, Fe and Co too low in energy beside many of their compounds, so one that has been made can seem unstable, most of all where that element is among its competing phases.", "In our tests r²SCAN made most magnetic metals' net moments too large, a few by over half. A weak moment can be several times too large, and even a large one may not be real."], "caution": "Some of these results are doubtful; see the notes after them.", "structure": {"cell": {"a": 8.504}, "sites": [["Hf", "12e", 0.2849, 0, 0], ["Co", "24h", 0, 0.3428, 0.3428], ["Al", "8c", 0.25, 0.25, 0.25]], "relaxed_in": "r²SCAN", "starting_structure": "a calculated one from the Alexandria database"}, "values": {"magnetic_order": "ferromagnetic", "kind_of_order_is_decided_in_this_method": true, "net_moment_μB_per_formula_unit": 4.56, "magnetisation_T": 0.35, "site_moments_μB": {"Hf": -0.2, "Co": 1.09, "Al": -0.06}, "spin_polarisation_at_fermi_level_percent": -52, "with_spin_orbit": {"sizes_of_spin_moments_μB": {"Hf": 0.19, "Co": 1.12}, "net_spin_moment_μB_per_formula_unit": 4.8}, "without_it_on_the_same_k_points": {"sizes_of_spin_moments_μB": {"Hf": 0.2, "Co": 1.12}, "net_spin_moment_μB_per_formula_unit": 4.77}, "list_of_orders": [{"order": "parallel spins", "energy_meV_per_magnetic_atom": 0}, {"order": "spins opposed in 1/4 of the Co–Co pairs at 2.46 Å, 1/3 at 2.67 Å and half at 4.12 Å", "energy_meV_per_magnetic_atom": 25}, {"order": "spins opposed in 1/3 of the Co–Co pairs at 2.46 Å, half at 2.67 Å and 2/3 at 4.12 Å (0.5 to 1.0 μB on Co)", "energy_meV_per_magnetic_atom": 26}, {"order": "spins opposed in 1/3 of the Co–Co pairs at 2.46 Å, half at 2.67 Å and 1/3 at 4.12 Å", "energy_meV_per_magnetic_atom": 33}, {"order": "spins opposed in all of the Co–Co pairs at 2.46 Å, none at 2.67 Å and none at 4.12 Å (0.5 μB on Co)", "energy_meV_per_magnetic_atom": 49}]}, "ground_state": {"method": "r²SCAN", "program": "dft", "energy_above_hull_meV_per_atom": 121}, "notes_on_the_results": {"notes": ["By their coarse meshes of k-points, the list's energies can be several meV off.", "The polarisation is averaged over about 0.1 eV, and is negative since it favours the minority spin.", "This is the lowest state found from 11 collinear starts. The list's distances and energies, per Co, are from rougher runs with fewer k-points, on the structure relaxed from parallel spins. With the two compared states relaxed and with the full k-points, the best other state of short period (spins opposed in all of the pairs at 2.46 Å, none at 2.67 Å and none at 4.12 Å) lies 24 meV per Co higher. An order that turns over less often, as with two layers up and two down, or unevenly, as with one spin in four, lies closer to parallel spins, at +19.4 meV per Co with the full k-points, but isn't counted as the best other state. The list leaves out further states, from +40 up."]}}